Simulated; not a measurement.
{"material": "amorphous SiO₂/largely crystalline HfO₂ with an oxide layer of 50% La and 50% Na, at 10.9×10¹⁴ cations/cm²", "family": "thinner and thicker dipole layers between amorphous silica and largely crystalline hafnia", "design": {"dopant": "Na", "codopant": "La", "share": 50, "cations": 12}, "added_cations_1e14_per_cm2": {"La": 5.44, "Na": 5.44}, "method": "Learned potentials made this structure. NEP89 quenched the two films, and PET-MAD relaxed them, and then, with every mass set to 25 u, melted the middle of the stack at 5000 K, held it at 3200 K for 4.5 ps, cooled it to 1400 K in 9 ps and then to 100 K, and relaxed it. r²SCAN at 500 eV (PAW, Γ point, dipole correction) then relaxed it for up to 12 steps, towards 0.12 eV/Å. Atoms tagged 0 stayed where the potentials put them, and those tagged 2 moved as one body. The undoped stacks' and crystalline oxides' values were calculated beforehand in the DFT code, with the same PAW files. A threshold shift is the vacuum step of a blank, which is the same stack with a layer of HfO₂, less this stack's. The blank's layer has as many cations as this one. What HSE06 adds to the blank is taken from a blank with eight. No cell was tested for whether bonds still join the silica to the hafnia.", "check_against_measurements": "At this dose the method failed its check. With La, Al and Y, mean shifts from the blank were 0.37 V off, where predicting no shift gives 0.29, though the three came out in the measured order. From the stack with no layer, which wasn't the check's zero, they were 0.20 V off. The measured values were interpolated or scaled from other doses, and the other elements and quantities are unchecked at this one. Measured with La alone, in other stacks: −55 mV for each 10¹⁴/cm² (Suarez-Segovia et al., IEEE Electron Device Letters), and −0.35 V from a cap of unknown dose (Sato et al., VLSI Symposium 2008). No measured shift was compared for Na.", "limits": "There is no silicon channel, gate metal or fixed charge, and the layer was put at the interface by hand. The potentials have no explicit long-range electrostatics. PET-MAD's energies favour large dipoles more than r²SCAN's do, so it probably exaggerates differences between layers. The slab's free faces can set its gap. The melt's height is fixed by an assumed volume for each oxide, which the added thickness mostly repeats.", "note": "This is one small glass. Its step scatters from glass to glass by 0.6 to 1.2 V, depending on the layer, so only the mean of many is a prediction. A state's shares are as the DFT code divides it among the atoms, and another division would give other shares.", "zero_of_the_shifts": "The blank only adds HfO₂ to HfO₂, which should shift nothing, yet its vacuum step lies 0.41 ± 0.05 V from that of the stack with no layer, for an unknown cause. So the zero of these shifts is unsure by about that much, and those from the blank were mostly more negative than the measured ones.", "threshold_shift_of_all_cells_V": {"mean": -1.613, "standard_error": 0.081, "cells": 126, "mean_from_the_stack_with_no_layer": -1.198}, "r2SCAN": {"vacuum_step_hafnia_less_silica_eV": -0.84, "slab_gap_eV": 3.587, "highest_filled_state_shares": {"O": 0.93, "Si": 0.04, "Hf": 0.0, "Na": 0.02, "La": 0.01}, "lowest_empty_state_shares": {"O": 0.23, "Si": 0.03, "Hf": 0.04, "Na": 0.02, "La": 0.69}, "threshold_shift_V": -1.083, "largest_force_left_eV_per_angstrom": 0.358, "dopants": {"La": {"effective_coordination_number": 5.89, "oxygen_bond_angstrom": 2.462, "share_of_its_oxygens_on_Si": 0.42, "share_of_its_oxygens_on_Hf": 0.68}, "Na": {"effective_coordination_number": 4.52, "oxygen_bond_angstrom": 2.396, "share_of_its_oxygens_on_Si": 0.68, "share_of_its_oxygens_on_Hf": 0.48}}, "Si_O_Si_bridges": 39, "oxygens_on_one_Si": 18, "O_O_bonds": 0}, "structure_from_the_learned_potentials": {"cell_angstrom": [10.5, 10.5, 30.0], "elements": "O O O O O O Si O Si Si Si O O O O O Si Si Si O O O O O O Si Si Si O O O Si O O O O Si O O O O Si O O O O Si Si O O Si Si O O Si O O O O O Si Si Si Si O O O Si O O O Si O O Hf O O Hf Hf Hf O O O Hf O O O O Hf O O O Hf O O Hf O O O O Hf O Hf O O Hf O O O O O O Hf Hf Hf O Hf Hf O O O Hf Hf O Hf O O O Hf O Hf O O O O O O O O Hf Hf O O Hf O O Na O La Na O Na Na O Na La La Na O O La O O La O O La O", "tags": "010001100100101110101101100111011110100001101111011100001100000110101010222211121121122122122121222111221222211122111111122211121211212121222211111111111111111111111111", "positions_angstrom": [[2.609, 7.785, 8.327], [7.135, 5.372, 12.155], [5.663, 5.964, 8.544], [4.306, 8.141, 6.378], [8.296, 1.01, 6.215], [9.454, 6.118, 11.347], [9.261, 1.08, 12.471], [8.242, 5.737, 7.539], [5.286, 4.387, 8.478], [10.411, 4.959, 11.979], [10.488, 8.053, 6.492], [6.395, 3.799, 7.468], [3.626, 3.485, 12.093], [2.153, 3.563, 5.758], [5.038, 3.943, 10.021], [1.143, 9.756, 9.626], [4.205, 3.726, 13.658], [8.825, 5.439, 6.052], [1.292, 8.204, 9.141], [3.838, 4.085, 7.816], [4.454, 1.066, 10.186], [3.665, 5.997, 11.218], [0.274, 1.742, 6.048], [8.196, 10.295, 12.695], [2.764, 10.136, 14.189], [6.728, 1.001, 6.545], [0.624, 3.317, 6.293], [2.873, 8.554, 14.255], [7.637, 6.971, 9.87], [9.799, 4.468, 13.379], [6.477, 1.127, 8.173], [5.583, 0.316, 9.345], [6.44, 8.473, 12.384], [6.706, 10.351, 10.486], [5.527, 0.46, 12.853], [6.797, 8.0, 7.563], [1.011, 3.469, 9.444], [1.538, 8.068, 5.975], [9.853, 0.628, 8.243], [2.889, 5.972, 6.303], [6.051, 10.086, 6.122], [2.29, 6.76, 11.709], [0.088, 3.893, 10.725], [4.785, 4.361, 5.399], [1.706, 7.808, 15.204], [1.25, 1.86, 9.618], [3.677, 4.42, 10.765], [0.221, 0.608, 9.604], [9.567, 6.902, 5.754], [2.386, 4.215, 9.844], [8.428, 8.731, 17.319], [7.969, 5.58, 10.772], [9.976, 4.324, 5.723], [4.895, 9.647, 8.443], [7.15, 6.618, 8.356], [6.222, 2.207, 5.562], [7.071, 3.025, 18.892], [1.386, 7.379, 10.517], [7.487, 4.775, 5.289], [0.604, 3.731, 7.847], [3.409, 4.463, 6.282], [5.507, 8.925, 7.125], [6.265, 3.812, 5.848], [6.645, 10.037, 12.141], [4.187, 7.882, 14.924], [0.049, 7.833, 8.144], [10.439, 1.077, 13.537], [2.859, 7.511, 6.743], [7.881, 4.361, 9.814], [9.984, 9.557, 6.144], [7.795, 7.336, 17.841], [9.77, 0.587, 6.636], [8.832, 3.487, 22.696], [1.839, 8.738, 22.703], [7.083, 10.152, 23.182], [3.583, 1.092, 24.711], [9.122, 9.355, 18.745], [1.053, 8.495, 17.046], [2.161, 3.411, 20.576], [5.334, 2.239, 24.284], [5.686, 7.174, 19.564], [9.304, 1.744, 19.496], [3.588, 8.783, 24.662], [7.86, 3.902, 13.892], [6.944, 9.451, 20.858], [1.836, 6.016, 22.894], [7.085, 6.343, 24.706], [0.564, 0.161, 17.097], [7.084, 4.902, 23.18], [1.835, 3.488, 22.699], [3.334, 7.384, 20.48], [5.338, 3.485, 22.698], [3.584, 10.151, 23.185], [2.144, 4.794, 19.081], [8.834, 8.736, 22.7], [5.022, 8.747, 20.579], [0.086, 6.342, 24.708], [5.333, 0.765, 22.896], [7.085, 1.093, 24.706], [8.265, 2.356, 12.503], [0.296, 5.614, 19.097], [7.043, 2.097, 21.089], [8.834, 2.24, 24.282], [3.586, 3.534, 24.656], [2.08, 4.378, 16.175], [1.837, 7.487, 24.286], [1.835, 0.766, 22.895], [0.084, 1.094, 24.709], [3.586, 6.341, 24.707], [2.797, 7.265, 17.625], [0.188, 7.143, 20.344], [3.716, 4.65, 21.089], [0.085, 10.153, 23.184], [3.585, 4.902, 23.18], [0.104, 0.341, 19.13], [7.138, 4.855, 21.073], [5.579, 3.457, 20.544], [3.976, 6.06, 18.995], [3.446, 1.262, 17.24], [3.982, 2.178, 20.197], [4.797, 5.892, 16.894], [5.335, 7.488, 24.282], [1.835, 2.239, 24.284], [0.084, 8.784, 24.66], [3.323, 0.641, 19.066], [4.995, 9.979, 18.96], [0.24, 6.752, 17.502], [8.834, 0.763, 22.894], [1.681, 8.496, 20.7], [5.333, 8.736, 22.697], [3.088, 6.028, 15.93], [7.346, 9.864, 16.909], [5.335, 6.014, 22.892], [3.829, 5.23, 14.117], [7.082, 8.785, 24.656], [0.19, 4.216, 20.86], [7.085, 3.536, 24.658], [5.148, 4.512, 18.905], [0.082, 3.535, 24.655], [0.084, 4.903, 23.181], [8.835, 7.488, 24.285], [8.836, 6.015, 22.894], [0.272, 10.0, 21.001], [8.576, 3.391, 20.461], [3.541, 2.394, 14.289], [3.378, 9.952, 21.045], [8.782, 8.474, 11.097], [9.607, 8.607, 16.198], [3.391, 0.912, 12.249], [5.375, 8.401, 17.081], [1.347, 5.643, 12.387], [5.845, 1.507, 14.974], [9.754, 6.43, 15.203], [9.78, 0.671, 10.909], [7.08, 2.543, 10.558], [5.879, 6.653, 13.598], [7.029, 4.799, 17.28], [9.228, 0.224, 15.33], [8.946, 4.926, 19.01], [7.512, 5.69, 14.944], [7.141, 0.692, 19.059], [1.564, 1.746, 19.505], [5.795, 3.607, 13.722], [1.867, 2.048, 15.888], [2.722, 7.957, 12.707], [7.793, 3.039, 15.642], [8.121, 7.437, 20.307], [1.828, 9.451, 18.88]]}, "structure_after_r2SCAN": {"cell_angstrom": [10.5, 10.5, 30.0], "elements": "O O O O O O Si O Si Si Si O O O O O Si Si Si O O O O O O Si Si Si O O O Si O O O O Si O O O O Si O O O O Si Si O O Si Si O O Si O O O O O Si Si Si Si O O O Si O O O Si O O Hf O O Hf Hf Hf O O O Hf O O O O Hf O O O Hf O O Hf O O O O Hf O Hf O O Hf O O O O O O Hf Hf Hf O Hf Hf O O O Hf Hf O Hf O O O Hf O Hf O O O O O O O O Hf Hf O O Hf O O Na O La Na O Na Na O Na La La Na O O La O O La O O La O", "tags": "010001100100101110101101100111011110100001101111011100001100000110101010222211121121122122122121222111221222211122111111122211121211212121222211111111111111111111111111", "positions_angstrom": [[2.609, 7.785, 8.327], [7.058, 5.255, 12.05], [5.663, 5.964, 8.544], [4.306, 8.141, 6.378], [8.296, 1.01, 6.215], [9.407, 5.952, 11.268], [9.236, 0.991, 12.39], [8.242, 5.737, 7.539], [5.286, 4.387, 8.478], [10.303, 4.788, 11.96], [10.488, 8.053, 6.492], [6.395, 3.799, 7.468], [3.302, 3.29, 11.922], [2.153, 3.563, 5.758], [4.925, 3.954, 10.006], [1.218, 9.734, 9.582], [4.071, 3.43, 13.406], [8.825, 5.439, 6.052], [1.287, 8.172, 9.131], [3.838, 4.085, 7.816], [4.59, 1.106, 10.183], [3.563, 5.884, 11.244], [0.274, 1.742, 6.048], [8.211, 10.189, 12.647], [2.528, 9.94, 14.085], [6.728, 1.001, 6.545], [0.624, 3.317, 6.293], [2.748, 8.37, 14.189], [7.651, 6.91, 9.858], [9.595, 4.311, 13.311], [6.477, 1.127, 8.173], [5.662, 0.281, 9.334], [6.637, 8.239, 12.292], [6.726, 10.176, 10.439], [5.476, 0.096, 12.803], [6.797, 8.0, 7.563], [0.959, 3.416, 9.421], [1.538, 8.068, 5.975], [9.853, 0.628, 8.243], [2.889, 5.972, 6.303], [6.051, 10.086, 6.122], [2.163, 6.637, 11.671], [0.038, 3.713, 10.733], [4.785, 4.361, 5.399], [1.585, 7.494, 15.028], [1.298, 1.819, 9.555], [3.524, 4.333, 10.697], [0.263, 0.567, 9.571], [9.567, 6.902, 5.754], [2.256, 4.309, 9.737], [8.151, 8.283, 16.818], [7.911, 5.468, 10.692], [9.976, 4.324, 5.723], [4.895, 9.647, 8.443], [7.15, 6.618, 8.356], [6.222, 2.207, 5.562], [6.936, 2.485, 18.468], [1.295, 7.301, 10.48], [7.487, 4.775, 5.289], [0.604, 3.731, 7.847], [3.409, 4.463, 6.282], [5.507, 8.925, 7.125], [6.265, 3.812, 5.848], [6.688, 9.822, 12.074], [4.084, 7.748, 14.814], [0.049, 7.833, 8.144], [10.351, 1.037, 13.539], [2.859, 7.511, 6.743], [7.741, 4.248, 9.745], [9.984, 9.557, 6.144], [7.401, 6.953, 17.327], [9.77, 0.587, 6.636], [8.661, 2.802, 22.203], [1.668, 8.053, 22.21], [6.912, 9.467, 22.688], [3.412, 0.407, 24.217], [9.073, 8.692, 18.192], [0.551, 7.945, 16.726], [1.961, 2.732, 20.109], [5.163, 1.554, 23.791], [5.549, 6.427, 19.214], [9.147, 1.178, 19.038], [3.417, 8.098, 24.168], [7.588, 3.657, 13.663], [6.804, 8.8, 20.391], [1.665, 5.331, 22.4], [6.914, 5.658, 24.212], [0.3, -0.34, 16.674], [6.913, 4.217, 22.687], [1.664, 2.803, 22.206], [3.194, 6.75, 20.101], [5.167, 2.8, 22.204], [3.413, 9.466, 22.692], [1.982, 4.004, 18.594], [8.663, 8.051, 22.206], [4.893, 8.062, 20.113], [-0.085, 5.657, 24.215], [5.162, 0.08, 22.403], [6.914, 0.408, 24.213], [8.21, 2.225, 12.285], [0.255, 5.069, 18.365], [6.897, 1.482, 20.63], [8.663, 1.554, 23.788], [3.415, 2.849, 24.162], [1.712, 3.908, 15.821], [1.666, 6.802, 23.792], [1.664, 0.081, 22.402], [-0.087, 0.409, 24.215], [3.416, 5.656, 24.213], [2.001, 6.357, 17.552], [0.09, 6.523, 19.698], [3.539, 4.01, 20.591], [-0.086, 9.468, 22.691], [3.414, 4.217, 22.686], [-0.06, -0.218, 18.711], [6.962, 4.238, 20.594], [5.423, 2.82, 20.06], [3.698, 5.339, 18.685], [3.346, 0.646, 16.795], [3.855, 1.514, 19.733], [4.335, 5.568, 16.703], [5.164, 6.803, 23.788], [1.664, 1.554, 23.79], [-0.087, 8.099, 24.166], [3.194, -0.009, 18.594], [4.848, 9.298, 18.5], [-0.379, 6.159, 16.833], [8.664, 0.078, 22.4], [1.542, 7.87, 20.18], [5.162, 8.051, 22.204], [2.655, 5.555, 15.675], [7.149, 9.519, 16.509], [5.164, 5.329, 22.398], [3.719, 4.877, 14.013], [6.911, 8.1, 24.163], [0.029, 3.596, 20.361], [6.914, 2.851, 24.164], [4.898, 3.808, 18.394], [-0.089, 2.85, 24.162], [-0.086, 4.218, 22.688], [8.664, 6.803, 23.791], [8.665, 5.33, 22.4], [0.092, 9.336, 20.524], [8.456, 2.857, 19.966], [3.521, 2.074, 14.075], [3.221, 9.29, 20.558], [8.868, 8.265, 11.195], [9.266, 8.204, 15.628], [3.405, 0.626, 12.085], [5.23, 7.851, 16.762], [1.213, 5.543, 12.38], [5.473, 0.957, 15.104], [9.283, 6.131, 14.734], [9.897, 0.552, 10.915], [6.589, 2.679, 10.865], [5.633, 6.508, 13.36], [6.743, 4.39, 16.984], [8.91, -0.089, 15.043], [8.824, 4.481, 18.59], [7.093, 5.362, 14.729], [6.972, 0.111, 18.726], [1.427, 1.097, 19.044], [5.62, 3.33, 13.083], [1.628, 1.455, 15.495], [2.654, 7.841, 12.617], [7.338, 2.692, 15.324], [8.021, 6.75, 19.79], [1.653, 8.886, 18.38]]}, "run_times": ["melt and quench of 2 cells with the learned potential PET-MAD, 64 runs (168 atoms): 3,001 to 10,819 s each on 4 vCPUs (AMD EPYC, Intel Xeon).", "r²SCAN relaxation, 126 runs (168 atoms): 140 to 1,086 s each on 16 vCPUs (AMD EPYC, Intel Xeon).", "HSE06 single point, 4 runs (168 atoms): 629 to 934 s each on 16 vCPUs (AMD EPYC, Intel Xeon)."]}